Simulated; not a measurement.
{"formula": "WMnFe4", "space_group": "F-43m", "property": "magnetic ground state among collinear orders", "method": {"name": "r²SCAN", "program": "dft", "known_error": "On metals of V to Ni other than oxides and halides in our tests, it told rightly whether a magnet has a net moment or is an antiferromagnet in 82 of 96, made strong magnets' net moments 14% too large on average, and gave moments to 13 of 22 that have no magnetic order. Its competing phases and elements may have used any of our builds. Put on one zero, their energies agreed within 0.13 meV per atom in nine of ten, but about one magnetic run in fifty ended in another state."}, "notes": ["The moments are spins alone, and a site's is that within a sphere whose radius is about 0.4 of its atom's shortest bond.", "The values with spin–orbit coupling rest on a further run, with no atom moved and the spins started along c. All the others leave it out.", "The polarisation is averaged over about 0.1 eV.", "Moments that are too large can reverse the polarisation's sign, as they do in iron.", "r²SCAN puts the magnetic metals Cr, Fe and Co too low in energy beside many of their compounds, so one that has been made can seem unstable, most of all where that element is among its competing phases.", "In our tests r²SCAN made most magnetic metals' net moments too large, a few by over half. A weak moment can be several times too large, and even a large one may not be real.", "The magnetic orders were compared without spin–orbit coupling, which is strong on W, and can change which is lowest."], "caution": "Some of these results are doubtful; see the notes after them.", "structure": {"cell": {"a": 6.716}, "sites": [["W", "4a", 0, 0, 0], ["Mn", "4c", 0.25, 0.25, 0.25], ["Fe", "16e", 0.6248, 0.6248, 0.6248]], "relaxed_in": "r²SCAN", "starting_structure": "a calculated one from the Alexandria database"}, "values": {"magnetic_order": "ferrimagnetic", "kind_of_order_is_decided_in_this_method": true, "net_moment_μB_per_formula_unit": 12.13, "magnetisation_T": 1.87, "site_moments_μB": {"W": -0.84, "Mn": 3.58, "Fe": 2.51}, "spin_polarisation_at_fermi_level_percent": 4, "with_spin_orbit": {"sizes_of_spin_moments_μB": {"W": 0.84, "Mn": 3.57, "Fe": 2.5}, "net_spin_moment_μB_per_formula_unit": 12.07}, "without_it_on_the_same_k_points": {"sizes_of_spin_moments_μB": {"W": 0.85, "Mn": 3.58, "Fe": 2.5}, "net_spin_moment_μB_per_formula_unit": 12.07}, "list_of_orders": [{"order": "parallel spins on Mn and Fe with W opposed", "energy_meV_per_magnetic_atom": 0}, {"order": "spins opposed in 1/4 of the Fe–Fe pairs at 2.37 Å and 1/4 of the Fe–Mn pairs at 2.78 Å", "energy_meV_per_magnetic_atom": 107}, {"order": "Fe opposed to Mn (spins opposed in none of the Fe–Fe pairs at 2.37 Å and all of the Fe–Mn pairs at 2.78 Å)", "energy_meV_per_magnetic_atom": 156}]}, "ground_state": {"method": "r²SCAN", "program": "dft", "energy_above_hull_meV_per_atom": 81}, "notes_on_the_results": {"notes": ["By their coarse meshes of k-points, the list's energies can be several meV off.", "This is the lowest state found from 11 collinear starts. The list's distances and energies, per Mn or Fe atom, are from rougher runs with fewer k-points, on the structure relaxed from parallel spins. With the two compared states relaxed and with the full k-points, the best other state whose large spins aren't parallel lies 105 meV per Mn or Fe atom higher. The list leaves out further states, from +179 up."]}}